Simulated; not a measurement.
{"material": "amorphous Si₀.₉Hf₀.₁O₂ on 4H-SiC", "family": "amorphous insulators on GaN and silicon carbide", "design": {"channel": "4H-SiC", "host": "Si", "guest": "Hf", "share": 0.1, "nitrogen": 0}, "what": "one cell of amorphous Si₀.₉Hf₀.₁O₂", "formula": "Hf4O76Si34", "method": "Quenched from the melt with the learned potential PET-MAD, which also gave the vibrations, and relaxed with its cell in r²SCAN (our DFT code). The gap with vibrations is from one snapshot, so its difference from the gap at rest is noisy. A gap is at Γ. It passes over one filled level for every 20 anions, and up to as many empty ones that are spread over fewer than ten atoms. The optical permittivity is from r²SCAN in VASP.", "check_against_measurements": {"summary": "Barriers for holes were compared with 18 photoemission values from three groups, mostly of simple oxides on GaN. A change of insulator within one group's values was 0.63 eV off, against 1.03 eV for predicting no change, but among the metal oxides alone it was hardly better than predicting no change. Barriers for electrons failed the same check (1.6 eV off, no better than no change), and oxynitrides, the interface's own dipole and the other properties are unchecked.", "properties": {"barrier for holes": {"bar": "missed, with an error in a change of 0.63 eV, where 0.5 was allowed and predicting no change gives 1.03", "least_change_taken_as_resolved": "0.65 eV"}}, "failed": {"barrier for electrons": "an error in a change of 1.63 eV, against a bar of 0.50 and 1.60 for predicting no change"}}, "known_limit": "Against 12 measured cases on GaN and SiC, ten of this method's conduction edges were within about 0.8 eV, as often high as low. MgO's was about 3 eV too low, and that of an oxide of Al and Ti 1.5 eV too high. So a change in the barrier for electrons between insulators was no better than predicting none.", "caveats": ["By our own rule, a cell is partly crystallised if its cations' strongest Bragg peak is over half a perfect crystal's. Glassy ones have 0.15 to 0.4 of it, and some lie between.", "The hybrid's gaps of these glasses can miss those of real films by about 2 eV either way. Silica's is 9.9 eV against a measured 8.9 (Afanas'ev and Stesmans, 2000), and MgO's barriers on GaN are 2.3 eV for holes and 0.1 for electrons, against a measured 1.2 and 2.8 (Supardan and colleagues, 2019)."], "quench_ps": 13.8, "partly_crystallised": false, "density_g_cm3": 2.976, "optical_permittivity_zz": 2.368, "gap_ev": {"r2scan": 5.669, "hse06": 6.816, "dielectric_dependent_pbe0": 9.353, "dielectric_dependent_pbe0_with_vibrations": 9.109}, "cations": {"Hf": {"anions_around": 5.75, "median_bond_angstrom": 2.044}, "Si": {"anions_around": 4.0, "median_bond_angstrom": 1.623}}, "largest_force_left_ev_angstrom": 0.038, "structure_from_learned_potential": {"lattice_angstrom": [[11.798, 0.0, 0.0], [0.0, 11.798, 0.0], [0.0, 0.0, 11.798]], "sites_fractional": [["O", 0.7986, 0.6619, 0.4208], ["O", 0.8845, 0.2769, 0.4479], ["O", 0.9852, 0.6221, 0.9597], ["Si", 0.5331, 0.7965, 0.3545], ["Si", 0.1199, 0.1025, 0.8055], ["O", 0.1554, 0.5998, 0.5787], ["O", 0.7992, 0.1779, 0.2714], ["Si", 0.1496, 0.8619, 0.2198], ["Si", 0.9268, 0.9659, 0.5191], ["O", 0.4121, 0.3362, 0.1346], ["Si", 0.0012, 0.5142, 0.8743], ["O", 0.1697, 0.1031, 0.4626], ["O", 0.8586, 0.7726, 0.0729], ["Si", 0.169, 0.1825, 0.5772], ["Si", 0.4652, 0.8309, 0.9273], ["Si", 0.6694, 0.4797, 0.1582], ["Si", 0.6603, 0.7206, 0.8343], ["O", 0.0549, 0.9193, 0.5125], ["Si", 0.123, 0.6397, 0.7044], ["O", 0.5403, 0.2341, 0.6108], ["O", 0.2698, 0.2748, 0.5728], ["O", 0.4238, 0.8464, 0.4172], ["Si", 0.5362, 0.4927, 0.7867], ["Si", 0.2698, 0.0861, 0.1684], ["O", 0.0142, 0.8685, 0.2051], ["O", 0.4082, 0.8663, 0.0477], ["O", 0.1085, 0.4294, 0.8934], ["Hf", 0.4541, 0.5179, 0.3354], ["O", 0.8955, 0.0535, 0.418], ["Si", 0.9349, 0.1646, 0.6745], ["O", 0.5582, 0.0135, 0.07], ["O", 0.2176, 0.2019, 0.2307], ["O", 0.6822, 0.1788, 0.0899], ["O", 0.4412, 0.4718, 0.6867], ["O", 0.1273, 0.9738, 0.8495], ["Si", 0.9768, 0.3651, 0.3948], ["Si", 0.5843, 0.1175, 0.5508], ["O", 0.1833, 0.7277, 0.1904], ["O", 0.7551, 0.278, 0.9052], ["O", 0.8441, 0.858, 0.5125], ["O", 0.959, 0.8326, 0.8845], ["O", 0.679, 0.3584, 0.222], ["O", 0.6935, 0.1413, 0.4694], ["Si", 0.8041, 0.378, 0.9778], ["O", 0.0321, 0.303, 0.2854], ["O", 0.4819, 0.4971, 0.9145], ["O", 0.664, 0.83, 0.7482], ["O", 0.1918, 0.898, 0.3459], ["O", 0.19, 0.9747, 0.1468], ["O", 0.3793, 0.7435, 0.8677], ["Si", 0.601, 0.1216, 0.9976], ["Si", 0.1743, 0.9645, 0.4646], ["O", 0.3867, 0.0263, 0.2181], ["O", 0.4912, 0.9357, 0.8405], ["O", 0.5835, 0.7605, 0.9428], ["O", 0.8911, 0.4391, 0.8939], ["O", 0.188, 0.1004, 0.6866], ["O", 0.3116, 0.1384, 0.0481], ["O", 0.1067, 0.2924, 0.0669], ["Hf", 0.6767, 0.2296, 0.7699], ["Si", 0.9069, 0.7858, 0.1995], ["O", 0.7103, 0.4699, 0.0273], ["Hf", 0.4174, 0.3604, 0.5663], ["O", 0.4986, 0.2128, 0.9659], ["O", 0.0374, 0.2245, 0.5994], ["O", 0.1701, 0.776, 0.9309], ["O", 0.8999, 0.4716, 0.3576], ["O", 0.6047, 0.6124, 0.7709], ["O", 0.2813, 0.9374, 0.5459], ["O", 0.1761, 0.2033, 0.8779], ["O", 0.7428, 0.5704, 0.2282], ["O", 0.5247, 0.6604, 0.365], ["Si", 0.2014, 0.5931, 0.2324], ["Si", 0.7565, 0.2562, 0.1705], ["Si", 0.8155, 0.1642, 0.4055], ["Si", 0.5687, 0.9264, 0.7255], ["O", 0.8163, 0.2298, 0.6782], ["O", 0.5091, 0.396, 0.4311], ["Si", 0.4711, 0.9419, 0.1458], ["Si", 0.1772, 0.5196, 0.4698], ["O", 0.3117, 0.4814, 0.4582], ["Si", 0.3858, 0.2515, 0.0309], ["O", 0.4797, 0.8799, 0.6314], ["Si", 0.8468, 0.5874, 0.3156], ["O", 0.8119, 0.8365, 0.2845], ["O", 0.1665, 0.4561, 0.1962], ["O", 0.3375, 0.5709, 0.22], ["Si", 0.4154, 0.9308, 0.5231], ["O", 0.9891, 0.1445, 0.7991], ["O", 0.2267, 0.61, 0.7891], ["Si", 0.0889, 0.843, 0.8428], ["O", 0.8541, 0.3205, 0.0952], ["O", 0.6182, 0.3858, 0.7724], ["O", 0.1561, 0.601, 0.3613], ["O", 0.6446, 0.8332, 0.4252], ["O", 0.5372, 0.5191, 0.1704], ["O", 0.7863, 0.6907, 0.8777], ["O", 0.0837, 0.4162, 0.468], ["Si", 0.8966, 0.7289, 0.9489], ["O", 0.9417, 0.6608, 0.2477], ["O", 0.0136, 0.5662, 0.7474], ["O", 0.651, 0.0942, 0.8753], ["Si", 0.1362, 0.316, 0.1984], ["Si", 0.2637, 0.6795, 0.902], ["Hf", 0.3995, 0.4915, 0.0558], ["O", 0.3046, 0.348, 0.962], ["O", 0.0992, 0.776, 0.7203], ["O", 0.2764, 0.5946, 0.0073], ["Si", 0.7755, 0.7976, 0.412], ["O", 0.9093, 0.0349, 0.6342], ["O", 0.6226, 0.0425, 0.6647], ["O", 0.4793, 0.0511, 0.4915], ["O", 0.5341, 0.8526, 0.2292], ["Si", 0.1668, 0.3193, 0.9471]]}, "structure_after_r2scan": {"lattice_angstrom": [[12.017, 0.116, 0.306], [0.116, 11.061, -0.235], [0.306, -0.235, 12.125]], "sites_fractional": [["O", 0.8228, 0.6642, 0.4128], ["O", 0.8759, 0.3009, 0.4602], ["O", 0.9673, 0.6261, 0.9528], ["Si", 0.5322, 0.7598, 0.3545], ["Si", 0.13, 0.112, 0.8017], ["O", 0.1672, 0.5861, 0.5799], ["O", 0.7792, 0.2045, 0.2954], ["Si", 0.1413, 0.8675, 0.2125], ["Si", 0.9229, 0.9734, 0.5193], ["O", 0.4243, 0.3505, 0.1516], ["Si", 0.013, 0.5045, 0.8847], ["O", 0.1626, 0.1155, 0.4652], ["O", 0.8497, 0.7961, 0.0694], ["Si", 0.1607, 0.2003, 0.579], ["Si", 0.459, 0.8346, 0.9267], ["Si", 0.673, 0.5077, 0.1454], ["Si", 0.6589, 0.7191, 0.8238], ["O", 0.0483, 0.9177, 0.499], ["Si", 0.1331, 0.6222, 0.7063], ["O", 0.4877, 0.2304, 0.5935], ["O", 0.2485, 0.3063, 0.5752], ["O", 0.4277, 0.8053, 0.4346], ["Si", 0.5386, 0.4817, 0.7712], ["Si", 0.2792, 0.0789, 0.1733], ["O", 0.0098, 0.8855, 0.1957], ["O", 0.4091, 0.8535, 0.0535], ["O", 0.1277, 0.4432, 0.9262], ["Hf", 0.4489, 0.4708, 0.3006], ["O", 0.8906, 0.0711, 0.4293], ["Si", 0.9411, 0.1732, 0.6878], ["O", 0.5646, 0.9926, 0.0855], ["O", 0.2293, 0.2032, 0.2387], ["O", 0.6991, 0.1537, 0.1092], ["O", 0.454, 0.4839, 0.6707], ["O", 0.1375, 0.9755, 0.8391], ["Si", 0.9713, 0.3675, 0.3858], ["Si", 0.5681, 0.1201, 0.5544], ["O", 0.1727, 0.7251, 0.183], ["O", 0.7383, 0.2912, 0.9261], ["O", 0.8274, 0.8733, 0.5104], ["O", 0.9573, 0.8498, 0.8857], ["O", 0.6619, 0.3747, 0.201], ["O", 0.687, 0.1564, 0.4934], ["Si", 0.8186, 0.3771, 0.9897], ["O", 0.0305, 0.2792, 0.2884], ["O", 0.4806, 0.4972, 0.8961], ["O", 0.6431, 0.8278, 0.7369], ["O", 0.1842, 0.9086, 0.333], ["O", 0.1952, 0.9736, 0.1378], ["O", 0.3713, 0.759, 0.858], ["Si", 0.6179, 0.1026, 0.0184], ["Si", 0.1688, 0.968, 0.4567], ["O", 0.3856, 0.0129, 0.2272], ["O", 0.4836, 0.9513, 0.8507], ["O", 0.573, 0.7536, 0.9295], ["O", 0.9211, 0.4041, 0.9054], ["O", 0.189, 0.113, 0.6796], ["O", 0.3326, 0.1318, 0.06], ["O", 0.1203, 0.278, 0.0762], ["Hf", 0.6864, 0.2098, 0.7958], ["Si", 0.9021, 0.8022, 0.1898], ["O", 0.7475, 0.5002, 0.0303], ["Hf", 0.4023, 0.3734, 0.552], ["O", 0.5222, 0.2089, 0.9939], ["O", 0.0306, 0.2424, 0.6082], ["O", 0.1584, 0.7707, 0.9257], ["O", 0.9014, 0.4624, 0.318], ["O", 0.6284, 0.5917, 0.7643], ["O", 0.2766, 0.9365, 0.5266], ["O", 0.1936, 0.2076, 0.8782], ["O", 0.736, 0.5917, 0.2324], ["O", 0.5252, 0.6151, 0.3488], ["Si", 0.2022, 0.5959, 0.2376], ["Si", 0.751, 0.2602, 0.1805], ["Si", 0.8037, 0.1838, 0.4225], ["Si", 0.5465, 0.9309, 0.7283], ["O", 0.8208, 0.2361, 0.7044], ["O", 0.4952, 0.3658, 0.4122], ["Si", 0.4725, 0.92, 0.1553], ["Si", 0.1767, 0.5215, 0.4582], ["O", 0.3054, 0.4713, 0.4283], ["Si", 0.4043, 0.2513, 0.0521], ["O", 0.4523, 0.8877, 0.6449], ["Si", 0.8508, 0.5915, 0.2966], ["O", 0.8129, 0.8525, 0.2868], ["O", 0.1585, 0.4545, 0.2103], ["O", 0.3349, 0.5718, 0.2119], ["Si", 0.4104, 0.916, 0.5233], ["O", 0.0008, 0.1573, 0.8037], ["O", 0.2383, 0.6014, 0.7824], ["Si", 0.0856, 0.8434, 0.8405], ["O", 0.8534, 0.315, 0.1045], ["O", 0.5981, 0.3497, 0.7624], ["O", 0.1601, 0.6218, 0.3659], ["O", 0.6415, 0.8062, 0.4159], ["O", 0.5452, 0.5485, 0.1331], ["O", 0.7824, 0.7149, 0.8699], ["O", 0.0726, 0.4282, 0.451], ["Si", 0.886, 0.7454, 0.9448], ["O", 0.9391, 0.6654, 0.221], ["O", 0.0348, 0.5364, 0.756], ["O", 0.6723, 0.068, 0.8981], ["Si", 0.1357, 0.3072, 0.2065], ["Si", 0.2642, 0.6819, 0.8927], ["Hf", 0.4104, 0.5098, 0.0427], ["O", 0.3202, 0.3464, 0.9856], ["O", 0.0957, 0.7651, 0.7225], ["O", 0.2867, 0.6073, 0.9997], ["Si", 0.7749, 0.8018, 0.4077], ["O", 0.9181, 0.0362, 0.6411], ["O", 0.6003, 0.0575, 0.6765], ["O", 0.4942, 0.0246, 0.4851], ["O", 0.5243, 0.8239, 0.2359], ["Si", 0.1845, 0.3202, 0.9646]]}, "run_times": ["r²SCAN and HSE06 on the channel's crystal in our DFT code (8 atoms): 8 s on 16 vCPUs (Intel Xeon).", "melt, quench and vibrations of the glass with PET-MAD, 6 runs (114 atoms): 2,569 to 2,647 s each on 4 vCPUs (AMD EPYC).", "r²SCAN relaxation of the glass in our DFT code, 6 runs (114 atoms): 123 to 323 s each on 16 vCPUs (AMD EPYC, Intel Xeon).", "levels of the glass in our DFT code, once with HSE06 and twice with dielectric-dependent PBE0, 6 runs (114 atoms): 223 to 369 s each on 16 vCPUs (AMD EPYC, Intel Xeon).", "melt and quench of the insulator on the channel with PET-MAD, 10 runs (288 atoms): 881 to 2,048 s each on 16 vCPUs (AMD EPYC, Intel Xeon).", "r²SCAN relaxation of the stack in our DFT code, 10 runs (384 atoms): 214 to 573 s each on 16 vCPUs (AMD EPYC, Intel Xeon)."]}